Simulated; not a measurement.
{"formula": "Cr4GaGeN2", "space_group": "P-6m2", "property": "altermagnetism and spin splitting", "method": {"name": "r²SCAN", "program": "dft", "known_error": "Its classing of a given order agreed with a second analysis for all 137 antiferromagnets in our tests, so it is as sure as the calculated order and structure."}, "notes": ["These values belong to the calculated collinear order, which may well not be the real one, and another order would have others.", "The remaining notes are on the crystal's structure and ground state.", "r²SCAN can give a metal moments that are too large, or that the real one lacks, and can choose the wrong order."], "caution": "The crystal's structure or ground state is in some doubt; see the notes after the results.", "structure": {"cell": {"a": 2.921, "c": 12.69}, "sites": [["Cr", "2g", 0, 0, 0.3451], ["Cr", "2h", "1/3", "2/3", 0.1633], ["Ga", "1a", 0, 0, 0], ["Ge", "1d", "1/3", "2/3", 0.5], ["N", "2i", "2/3", "1/3", 0.2503]], "relaxed_in": "r²SCAN", "starting_structure": "a calculated one, made by putting other elements into a structure from the Materials Project or the Crystallography Open Database and relaxing it with the learned potential PET-OMat"}, "values": {"is_altermagnet": false, "largest_spin_moment_within_a_sphere_μB": 2.37, "best_other_order_less_best_altermagnet_meV_per_magnetic_atom": -87}, "ground_state": {"method": "r²SCAN", "program": "dft", "energy_above_hull_meV_per_atom": 65, "magnetic_order": "antiferromagnetic"}, "notes_on_the_results": {"notes": ["In the calculated order, spins are opposed in 1/3 of the Cr1–Cr2 pairs at 2.86 Å and in 2/3 of the Cr1–Cr1 pairs at 2.92 Å. An element's sites are numbered as they come in the structure. The real crystal's pattern can be another.", "It isn't an altermagnet, since a translation takes one spin's atoms to the other's, which makes the two spins' bands the same at every k-point. Of the orders that were searched, the best altermagnet lies 87 meV per Cr higher. That compares the best order of each sort on the structure and k-points of the search's rougher runs, and so leaves out what each gains by relaxing.", "The remaining notes are on the crystal's structure and ground state.", "In its magnetic order, a distortion strains the crystal by up to 2.7% and shifts atoms by up to 0.09 Å, which is averaged out in the structure that is given."]}}